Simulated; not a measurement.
{"formula": "Ta2WMo", "space_group": "Fm-3m", "property": "relaxed structure and formation energy", "method": {"name": "r²SCAN", "program": "dft", "known_error": "On alloys and other crystals with few anions or none in our tests, it missed measured formation enthalpies by 0.05 eV per atom and volumes by 1.5% on average. Its competing phases and elements may have used any of our builds. Put on one zero, their energies agreed within 0.13 meV per atom in nine of ten, but about one magnetic run in fifty ended in another state."}, "notes": ["A learned potential took the relaxation's first steps, and DFT finished it. No distortion of lower symmetry was looked for, except any that an order of spins or orbitals brings, so the crystal may be unstable against one.", "The values with spin–orbit coupling rest on a further run, with no atom moved. All the others leave it out.", "The hull is built from a list of measured and predicted phases of these elements, in the same method. Most of those were relaxed by a learned potential and then loosely by DFT, which in a few left the potential's cell as it was.", "In our tests the cohesive energies of 22 transition metals missed by 0.4 eV per atom on average, and a compound carries its elements' errors in proportion.", "The states at the Fermi level are averaged over about 0.1 eV.", "The formation energy is relative to bcc Ta, bcc W and bcc Mo.", "The relaxed crystal is itself among the listed phases, one from the Materials Project."], "caution": "Some of these results are doubtful; see the notes after them.", "structure": {"cell": {"a": 6.443}, "sites": [["Ta", "8c", 0.25, 0.25, 0.25], ["W", "4a", 0, 0, 0], ["Mo", "4b", 0.5, 0.5, 0.5]], "relaxed_in": "r²SCAN", "before_relaxation": {"source": "a calculated one from the Alexandria database", "space_group": "Fm-3m", "cell": {"a": 6.475}, "sites": [["Ta", "8c", 0.25, 0.25, 0.25], ["W", "4a", 0, 0, 0], ["Mo", "4b", 0.5, 0.5, 0.5]]}}, "values": {"formation_energy_eV_per_atom": -0.146, "energy_above_hull_meV_per_atom": 11, "cohesive_energy_eV_per_atom": 7.52, "band_gap_eV": 0.0, "states_at_fermi_level_per_eV_per_atom": 0.72, "unenhanced_sommerfeld_coefficient_mJ_per_K2_per_mol_of_atoms": 1.69, "density_g_per_cm3": 15.94, "volume_Å3_per_atom": 16.71, "magnetic_order": "none", "formation_energy_with_spin_orbit_eV_per_atom": -0.147, "band_gap_with_spin_orbit_eV": 0.0, "states_at_fermi_level_with_spin_orbit_per_eV_per_atom": 0.73, "dimensions_of_bonding": 3, "is_polar": false, "nearest_neighbours_Å": {"Ta–Mo": 2.79, "Ta–W": 2.79}, "neighbours": {"Ta": "4 W at 2.79 Å, 4 Mo at 2.79 Å and 6 Ta at 3.22 Å", "W": "8 Ta at 2.79 Å and 6 Mo at 3.22 Å", "Mo": "8 Ta at 2.79 Å and 6 W at 3.22 Å"}, "lowest_mixture_of_other_formulas": [{"formula": "Ta4W4Mo", "space_group": "P-3m1", "share_of_atoms": 0.562, "formation_energy_eV_per_atom": -0.137, "structure_is_from": "our own calculations"}, {"formula": "Ta3Mo2", "space_group": "R-3m", "share_of_atoms": 0.312, "formation_energy_eV_per_atom": -0.177, "structure_is_from": "Alexandria"}, {"formula": "TaMo", "space_group": "Pm-3m", "share_of_atoms": 0.125, "formation_energy_eV_per_atom": -0.199, "structure_is_from": "OQMD"}], "energy_above_that_mixture_meV_per_atom": 11}, "notes_on_the_results": {"notes": ["Another structure of this formula, one from Alexandria in space group P4/mmm, lies 3 meV per atom below the crystal, which counts as a tie, and has nearly the same volume.", "No lower state came from starting with parallel or opposed spins."]}, "run_times": {"relaxation_and_ground_state": ["The learned potential PET-MAD, first guess at the structure, which DFT may not use (4 atoms): 21 s on 4 vCPUs (AMD EPYC).", "r²SCAN single point, 7 runs: from 6 s (4 atoms, 5×5×5 k-mesh, spin-polarised) to 24 s (8 atoms, 256 k-points, spin-polarised, light settings) on 4 vCPUs (Intel Xeon), summing to 88 s.", "r²SCAN relaxation, 2 runs (4 atoms): 6 s (8×8×8 k-mesh, 4 steps) and 12 s (15×15×15 k-mesh, 2 steps) on 4 vCPUs (Intel Xeon).", "r²SCAN single point with band energies (4 atoms, 9×9×9 k-mesh, bands at 132 k-points): 9 s on 4 vCPUs (Intel Xeon).", "r²SCAN single point with density of states (4 atoms, 13×13×13 k-mesh): 12 s on 4 vCPUs (Intel Xeon).", "r²SCAN+SOC single point with density of states (4 atoms, 13×13×13 k-mesh): 10 s on 16 vCPUs (Intel Xeon).", "Together these used 13 vCPU-minutes."]}}